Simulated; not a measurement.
{"formula": "NiFeSe4", "space_group": "P2_1/c", "property": "dielectric response", "method": {"name": "r²SCAN finite displacements for the vibrations and the Born charges, by forces and Berry phases, and PBEsol+U (U = 3.5 eV on Fe and 6.2 eV on Ni) perturbation theory for the electronic permittivity, at 0 K, in its magnetic order", "program": "dft", "known_error": "In our tests on magnetic insulators, nearly all with a U, PBEsol's electronic permittivity on its own structures was typically 17% above the measured one (17 crystals, whose mean errors ran from 5 to 40%), and in CrN, where it stood in as it does here, both permittivities were about 35% above those of one measured film."}, "notes": ["The indices and the reflectance, at normal incidence, hold well below the gap and above the vibrations, and the polarisability is by Clausius and Mossotti's relation. A single permittivity is a mean over directions, and the single index and the reflectance follow from the mean electronic permittivity. The principal indices are listed lowest first, and the birefringence is their spread.", "Tensors have x along a and y in the plane of a and b, and a Born tensor is that of the atom at its site's listed position, with a row for each direction of the field. An element's sites are numbered in the structure's order.", "The listed frequencies are harmonic, at Γ and transverse, with each degenerate set given once. Stability away from Γ wasn't calculated.", "The remaining notes are on the crystal's structure and ground state.", "r²SCAN's large moments can open a gap in a chalcogenide or pnictide of Fe, Co or Ni that is really a metal, as FeSe is, though a real gap may also be over twice as wide.", "r²SCAN can choose the wrong magnetic order, or give one to a crystal that really has none."], "caution": "Some of these results are doubtful; see the notes after them.", "structure": {"cell": {"a": 5.92, "b": 5.901, "c": 5.89, "beta": 90.31}, "sites": [["Ni", "2a", 0, 0, 0], ["Fe", "2d", 0.5, 0, 0.5], ["Se", "4e", 0.1261, 0.1128, 0.3874], ["Se", "4e", 0.391, 0.6248, 0.3744]], "relaxed_in": "r²SCAN", "starting_structure": "a calculated one from the Alexandria database"}, "values": {"static_permittivity": 17.8, "electronic_permittivity": 16.0, "ionic_permittivity": 1.79, "refractive_index": 4.0, "principal_refractive_indices": [3.91, 4.01, 4.069], "birefringence": 0.159, "reflectance_below_the_gap": 0.36, "electronic_polarisability_Å3_per_formula_unit": 20.5, "static_permittivity_tensor": [[17.4, 0, 0], [0, 17.7, 0], [0, 0, 18.2]], "electronic_permittivity_tensor": [[15.4, 0, 0.3], [0, 16.1, 0], [0.3, 0, 16.5]], "born_charges_e": [{"site": "Ni", "mean": 0.61, "tensor": [[0.74, 0.01, -0.3], [0.3, 0.53, 0.38], [-0.13, 0.06, 0.56]]}, {"site": "Fe", "mean": -3.08, "tensor": [[-3.33, 0.65, -0.06], [-0.14, -2.88, -0.5], [0.73, 0.05, -3.03]]}, {"site": "Se1", "mean": 0.24, "tensor": [[0.58, 0.22, -0.08], [0.3, 0, -0.24], [-0.39, -0.19, 0.13]]}, {"site": "Se2", "mean": 1.0, "tensor": [[0.71, -0.32, 0.26], [-0.03, 1.17, -0.23], [0.09, -0.2, 1.1]]}], "infrared_active_frequencies_cm-1": [119, 121, 122, 128, 135, 142, 167, 182, 184, 187, 189, 195, 196, 210, 210, 245, 247, 256, 267, 271, 283], "permittivity_that_each_adds": [0.07, 0.03, 0.04, 0.0, 0.01, 0.0, 0.08, 0.02, 0.05, 0.08, 0.01, 0.0, 0.08, 0.11, 0.06, 0.04, 0.02, 0.08, 0.32, 0.26, 0.43], "other_optical_frequencies_cm-1": [169, 174, 175, 182, 186, 188, 195, 200, 224, 249, 256, 260], "highest_polar_longitudinal_frequency_cm-1": 295}, "ground_state": {"method": "r²SCAN", "program": "dft", "energy_above_hull_meV_per_atom": 20, "magnetic_order": "antiferromagnetic"}, "notes_on_the_results": {"notes": ["Perturbation theory here doesn't take r²SCAN with spin, so the electronic permittivity is PBEsol+U's, on the same structure. HSE06 gave no electronic permittivity. The response to a field didn't converge with the k-points of our usual mesh, and no finer one was run. So PBEsol stood in for HSE06, with a U of 3.5 eV on Fe and 6.2 eV on Ni. In our tests PBEsol+U's value was 8 to 34% above HSE06's in seven magnets, and 81% in one with a narrow gap, so it doesn't compare well with another crystal's in HSE06.", "Of the 1.79 that the ions add to the mean permittivity, 0.43 comes from the vibration at 283 cm⁻¹ (kinetic energy 78% Fe and 21% Se), 0.32 from that at 267 cm⁻¹ (75% Fe and 22% Se) and 0.26 from that at 271 cm⁻¹ (76% Fe and 22% Se). The lowest vibration that adds 0.1 or more is at 210 cm⁻¹ (52% Se and 42% Ni), and adds 0.11. The polar vibrations' mean frequency, weighted by what each adds and taken over inverse squares, is 223 cm⁻¹. That leaves out those under 121 cm⁻¹, which together add only 0.07.", "The lowest optical vibration's kinetic energy is 74% Se and 20% Ni, and the highest one's 78% Fe and 21% Se.", "With so narrow a gap the electronic permittivity can be far off.", "Whether it has a gap depends on its magnetic state, since it is a metal in at least one other that was tried.", "The structure's symmetry forbids piezoelectricity.", "For comparison, the crystal was relaxed again and calculated wholly in PBEsol, with a U of 3.5 eV on Fe and 6.2 eV on Ni. Its volume there is 1.3% smaller. Its gap on the k-mesh is then 0.80 eV. That gives a mean electronic permittivity of 15.97 and a static one of 17.2, with the lowest vibration at 114 cm⁻¹. That relaxation, and any run in PBEsol with phonons or Berry phases, count in this record's times, but not in its values.", "A separate calculation in HSE06, on the structure that is given, and free to go on to a finer k-mesh, gave a mean electronic permittivity of 11.62."]}, "run_times": {"this_property": ["r²SCAN finite-difference Γ-point phonons with their ground state (12 atoms, 200 k-points, spin-polarised): 28 min on 16 vCPUs (Intel Xeon).", "r²SCAN single point with Berry-phase polarisation, 19 runs (12 atoms, 7×7×7 k-mesh, spin-polarised): 63 s to 2.3 min each on 16 vCPUs (Intel Xeon), summing to 33 min.", "HSE06 single point (12 atoms, 36 k-points, spin-polarised): 2.3 min on 16 vCPUs (Intel Xeon).", "HSE06 DFPT permittivity and Born charges with their ground state (12 atoms, 36 k-points, spin-polarised): 47 min on 32 vCPUs (Intel Xeon).", "PBEsol+U single point (12 atoms, 48 k-points, spin-polarised): 39 s on 4 vCPUs (Intel Xeon).", "PBEsol+U single point, 3 runs (12 atoms, spin-polarised): from 13 s to 36 s (both of those: 200 k-points) on 16 vCPUs, summing to 83 s.", "PBEsol+U single point with band energies, 5 runs (12 atoms, 200 k-points, spin-polarised): from 23 s (bands at 30 k-points) to 80 s (bands at 345 k-points) on 16 vCPUs, summing to 3.8 min.", "PBEsol+U DFPT permittivity and Born charges with their ground state (12 atoms, 108 k-points, further k-points of its own for the field's response, spin-polarised): 4.0 min on 16 vCPUs (Intel Xeon).", "PBEsol+U relaxation (12 atoms, 96 k-points, spin-polarised, 6 steps): 39 s on 16 vCPUs (Intel Xeon).", "PBEsol+U DFPT Γ-point phonons, permittivity and Born charges with their ground state (12 atoms, 108 k-points, further k-points of its own for the field's response, spin-polarised): 5.1 min on 16 vCPUs (Intel Xeon).", "Together these used 46 vCPU-hours."]}}